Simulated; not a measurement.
{"formula": "Rb3AgU2Se6", "space_group": "C2/m", "property": "magnetic ground state among collinear orders", "method": {"name": "r²SCAN+rVV10", "program": "dft", "known_error": "On compounds of Ce, Yb and the actinides in our tests, it told rightly whether a magnet has a net moment or is an antiferromagnet in 29 of 41, and gave moments to 30 of 43 that have no magnetic order. Its competing phases and elements may have used any of our builds. Put on one zero, their energies agreed within 0.13 meV per atom in nine of ten, but about one magnetic run in fifty ended in another state."}, "notes": ["The moments are spins alone, and a site's is that within a sphere whose radius is about 0.4 of its atom's shortest bond.", "A label such as Se1 counts that element's sites, in the structure's order.", "The values with spin–orbit coupling rest on a further run, with no atom moved and the spins started along c. All the others leave it out. A small change in an actinide's spin doesn't show that the coupling matters little.", "The polarisation is averaged over about 0.1 eV.", "A partly filled 5f shell has several states in r²SCAN, and a calculation can end in one that is up to 0.1 eV per atom above the lowest, with another gap and another ranking of the magnetic orders.", "The moments on uranium are the spins alone, without the orbital moment, which opposes the spin and is usually as large or larger. The real moments on uranium, and their order, may be quite different, or they may vanish.", "The ground state's two gaps alone don't show whether spin–orbit coupling has inverted the bands.", "r²SCAN+rVV10 can give a metal moments that are too large, or that the real one lacks, and can choose the wrong order."], "caution": "Some of these results are doubtful; see the notes after them.", "structure": {"cell": {"a": 7.291, "b": 12.64, "c": 8.241, "beta": 106.87}, "sites": [["Rb", "2a", 0, 0, 0], ["Rb", "4g", 0, 0.3429, 0], ["Ag", "2d", 0, 0.5, 0.5], ["U", "4h", 0, 0.1674, 0.5], ["Se", "4i", 0.218, 0, 0.6943], ["Se", "8j", 0.2417, 0.3245, 0.7008]], "relaxed_in": "r²SCAN+rVV10", "starting_structure": "a calculated one from the Alexandria database"}, "values": {"magnetic_order": "ferromagnetic", "kind_of_order_is_decided_in_this_method": false, "net_moment_μB_per_formula_unit": 4.0, "magnetisation_T": 0.13, "site_moments_μB": {"U": 2.05, "Se1": -0.08, "Se2": -0.08}, "spin_polarisation_at_fermi_level_percent": 100, "whole_band_gap_of_the_insulating_spin_eV": 2.42, "with_spin_orbit": {"sizes_of_spin_moments_μB": {"U": 1.9}, "net_spin_moment_μB_per_formula_unit": 3.77}, "without_it_on_the_same_k_points": {"sizes_of_spin_moments_μB": {"U": 2.05}, "net_spin_moment_μB_per_formula_unit": 4.0}, "list_of_orders": [{"order": "spins opposed in half of the U–U pairs at 4.20 Å, none at 4.23 Å and none at 8.24 Å", "energy_meV_per_magnetic_atom": -26}, {"order": "spins opposed in half of the U–U pairs at 4.20 Å, none at 4.23 Å and all at 8.24 Å", "energy_meV_per_magnetic_atom": -26}, {"order": "spins opposed in none of the U–U pairs at 4.20 Å, none at 4.23 Å and all at 8.24 Å", "energy_meV_per_magnetic_atom": -0.1}, {"order": "parallel spins", "energy_meV_per_magnetic_atom": 0}, {"order": "spins opposed in all of the U–U pairs at 4.20 Å, all at 4.23 Å and none at 8.24 Å", "energy_meV_per_magnetic_atom": 3.2}]}, "ground_state": {"method": "r²SCAN+rVV10", "program": "dft", "energy_above_hull_meV_per_atom": 45}, "notes_on_the_results": {"notes": ["By their coarse meshes of k-points, the list's energies can be several meV off.", "The magnetic order is undecided, since the states that were compared may fill their orbitals differently. The values are for the one that ends lowest.", "This is the lowest state found from 13 collinear starts. The list's distances and energies, per U, are from rougher runs with fewer k-points, on the structure relaxed from parallel spins. With the two compared states relaxed and with the full k-points, the best other state lies 18.4 meV per U higher. The gap depends on the magnetic order: on the k-points of the final runs in r²SCAN+rVV10, an order with opposed spins at +18.4 meV per U has a gap of about 0.4 eV, where the given order has none. The list leaves out further states, from +50 up.", "The rougher runs and the final ones disagree by far more than their k-points explain, so they probably reached different fillings of the orbitals. So the differences from parallel spins in the list aren't couplings of the spins, and the order is in doubt.", "It is a half-metal, with its gap in the minority spin. r²SCAN puts the filled 5f levels of uranium too high and the empty ones too low, which can close a gap, and then makes its magnetic order and spin polarisation unreliable.", "The ground state's bands, in r²SCAN+rVV10, touch or overlap only slightly, and that functional can close a real gap."]}}